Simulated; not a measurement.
{"formula": "Ce5Tl3", "space_group": "I4/mcm", "property": "a calculation that gave no result", "of": {"calculation": "small strains"}, "method": {"name": "small strains, for the crystal as relaxed in r²SCAN", "program": "The DFT code for the ground state"}, "notes": ["The remaining notes are on the crystal's structure and ground state.", "r²SCAN leaves the 4f electron of trivalent Ce at the Fermi level, which can make an insulator a metal. A partly filled 4f shell has several states in r²SCAN, and a calculation can end in one that is up to 0.1 eV per atom above the lowest.", "r²SCAN can give a metal moments that are too large, or that the real one lacks, and can choose the wrong order."], "caution": "The crystal's structure or ground state is in some doubt; see the notes after the results.", "structure": {"cell": {"a": 12.742, "c": 6.167}, "sites": [["Ce", "4b", 0, 0.5, 0.25], ["Ce", "16k", 0.0866, 0.222, 0], ["Tl", "4a", 0, 0, 0.25], ["Tl", "8h", 0.1598, 0.6598, 0]], "relaxed_in": "r²SCAN", "starting_structure": "a calculated one from the Open Quantum Materials Database"}, "ground_state": {"method": "r²SCAN", "program": "dft", "energy_above_hull_meV_per_atom": 0, "magnetic_order": "ferromagnetic"}, "notes_on_the_results": {"notes": ["A strained cell's electrons did not reach self-consistency.", "The remaining notes are on the crystal's structure and ground state.", "Learned potentials relaxed some other structures of this formula and put them higher, and DFT didn't calculate them, so one may still be lower."]}, "run_times": {"this_calculation": ["r²SCAN relaxation in a fixed cell for the elastic constants, with its SCF unconverged, 4 runs (16 atoms, 10×10×10 k-mesh, spin-polarised): 25 to 75 min each on 32 vCPUs (Intel Xeon), summing to 3.1 h."]}}